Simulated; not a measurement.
{"stack_from_the_bottom_up": "Si-terminated CoSi2(111) | NiSi(010)", "subject": "The electrical resistance and the adhesion of a clean, sharp join of two conductors, as at the floor of a via in a chip's wiring.", "series": ["Sharp joins with Si-terminated CoSi2(111) (what changes is the other conductor, and with it the match of the lattices)", "Sharp joins with NiSi(010) (what changes is the other conductor, and with it the match of the lattices)"], "method": {"structure": "Plane-wave PAW r²SCAN in our DFT code, at 0 K, with a smooth cutoff centred on 510 eV and no spin–orbit coupling. The slab has 220 atoms and 112 Å², with vacuum beyond it and a dipole correction. Its crystals share one plane lattice, at which each bulk was relaxed along the normal. Each lead's outer planes keep that bulk's spacing, and the upper ones move as one block. The rest was relaxed with 8 k-points in the plane and 0.2 eV of Gaussian smearing, without spin.", "search": "The learned potentials PET-MAD-XS and PET-MAD proposed forms, in 360 relaxations and short anneals. Those varied each crystal's translation and twin, and the number of each lead's atoms at its face (by whole formula units), which come from or go to its bulk. 2 of 2 independent searches ended within 0.01 J/m² of PET-MAD's lowest. r²SCAN relaxed 7 forms, and the lowest that kept both leads' crystals whole is given. The faces, their terminations and orientation, and the repeat were chosen, and not searched. The interfaces were kept sharp, so mixing and reaction weren't tried.", "resistance": "Landauer transmission at zero bias between two semi-infinite perfect crystals, from plane-wave PAW DFT in our DFT code, in r²SCAN, PBEsol and LAK (the meta-GGA of Lebeda, Aschebrock and Kümmel), all on one structure. The junction's potential comes from a slab of 397 atoms, with about 15 Å or more of each crystal, k-points that span 38 Å or more, a Gaussian smearing of 0.1 eV and no search for lower electronic states. Each crystal's potential comes from a bulk run of its own. The plane waves fade out smoothly around 510 eV in r²SCAN, 390 eV in PBEsol and 570 eV in LAK. The conductance per area, G, is averaged over the electrons' energies at 300 K, with the atoms at rest, and is summed over 52 inequivalent k-points in r²SCAN, on a fixed mesh of 10×10. With G₁ and G₂ the perfect crystals' ballistic conductances, the specific resistance is 1/G − (1/G₁ + 1/G₂)/2, a formula that takes the arriving electrons' directions to be randomised. 1 fΩ m² is 10⁻¹⁵ Ω m².", "adhesion": "The work of adhesion parts two materials. A bare lead is left with a perfect, pure face, for which any atoms come from or go to its bulk. Each half keeps the stack's plane lattice, and was shaken and relaxed by r²SCAN, with no search for reconstructions. The energies are single points with 16 k-points and 0.15 eV of smearing, extrapolated to none, each with a search for lower electronic states, which tries other magnetic orders in r²SCAN only. PBEsol and RPBE use r²SCAN's structures, scaled evenly to their own mean volume of the two leads."}, "checks_and_errors": {"resistance": "This method missed its lab check. On sharp joins of 27 pairs of elemental metals, the main method differed from the resistances measured in cold, mostly sputtered multilayers by a factor of 1.8 on average, with 16 too high, and several off by over threefold. A magnet counted by a quarter of the sum of its two spins' resistances. Without the 4 pairs that mix most in those samples the mean factor was 1.6. Where two pairs' measurements differ by over 75%, it ordered them rightly 83% of the time. Through a layer of h-BN it was many orders of magnitude under the one measurement, whose transferred sheet may not have been in clean contact. We found no usable measurement for a conducting liner, a residue or a compound's join. As a second code, SIESTA with TBtrans repeated 88 of our smaller junctions in PBEsol, on the same structures and by the same formula. Of those, 53 had a liner or residue, and 81 were drawn at random. It gave no result on 2 more. It hadn't finished 2 more. Our DFT code's whole resistance differed from SIESTA's by a median 1.9%, and by at most 17%.", "adhesion": "Works of adhesion missed our lab check, on 12 similar pairs, nearly all with Cu. Clean cells at 0 K differed from the measurements, most of which were made hot, by 99% of their size on average (10 too high).", "our_tests_of_these_stacks": "In 12 stacks, longer leads with refined k-points moved the resistance by under 4%, but by 9% through graphene. In eight, denser k-points moved the work by under 1%. Relaxing 4 Å more of each lead moved the work by up to 3%, and the resistance by up to 4% in six joins and by 5, 9 and 21% through three crystalline films. In 12 joins drawn at random, a search of twice the effort from another seed found a form over 0.01 J/m² lower once, by 0.02 J/m². Another orientation can change both values far more. ", "limits": "A real join is often rough, mixed or contaminated. A small repeat has no widely spaced misfit dislocations, and fixes the crystals' orientation and strain."}, "layers_in_r²SCAN": {"lower CoSi2": {"crystal": "fluorite", "surface_cells": 9, "principal_strains_in_the_plane_percent": [2.3, -0.6], "strain_along_the_normal_percent": -0.6}, "upper NiSi": {"crystal": "MnP type", "axes_of_its_indices_A": [5.1, 3.3, 5.6], "surface_cells": 4, "principal_strains_in_the_plane_percent": [0.6, -2.2], "strain_along_the_normal_percent": 1.2, "least_angle_between_its_closest_rows_and_those_of_the_crystal_below_deg": 14}, "atoms_added_to_the_lower_and_the_upper_lead's_perfect_face": [0, 0]}, "resistance": {"by_method": {"r²SCAN": {"specific_resistance_fOhm_m2": 2.3, "conductance_per_fOhm_m2": 0.2619, "perfect_crystal's_ballistic_conductance_per_fOhm_m2": {"lower CoSi2": 0.817, "upper NiSi": 0.553}, "percent_of_channels_reflected": {"lower CoSi2": 67.9, "upper NiSi": 52.6}, "percent_that_must_reflect_for_want_of_a_channel_at_the_same_wavevector_of_this_cell": {"lower CoSi2": 33.0, "upper NiSi": 0.0}, "change_in_the_resistance_on_every_other_k_point_percent": -0.1}, "PBEsol": {"specific_resistance_fOhm_m2": 2.25, "conductance_per_fOhm_m2": 0.2676, "perfect_crystal's_ballistic_conductance_per_fOhm_m2": {"lower CoSi2": 0.825, "upper NiSi": 0.565}, "percent_of_channels_reflected": {"lower CoSi2": 67.6, "upper NiSi": 52.6}, "percent_that_must_reflect_for_want_of_a_channel_at_the_same_wavevector_of_this_cell": {"lower CoSi2": 32.0, "upper NiSi": 0.0}, "change_in_the_resistance_on_every_other_k_point_percent": -0.4}, "LAK": {"specific_resistance_fOhm_m2": 2.35, "conductance_per_fOhm_m2": 0.2572, "perfect_crystal's_ballistic_conductance_per_fOhm_m2": {"lower CoSi2": 0.807, "upper NiSi": 0.547}, "percent_of_channels_reflected": {"lower CoSi2": 68.1, "upper NiSi": 53.0}, "percent_that_must_reflect_for_want_of_a_channel_at_the_same_wavevector_of_this_cell": {"lower CoSi2": 32.0, "upper NiSi": 0.0}, "change_in_the_resistance_on_every_other_k_point_percent": -0.1}}, "range_across_methods_as_percent_of_their_mean": 4.8, "what_it_adds_to_a_via_of_10_by_10_nm_in_r²SCAN_ohm": 23.0, "specific_resistance_if_the_join_scattered_every_electron_at_random_from_r²SCAN's_leads_fOhm_m2": 1.52}, "adhesion": {"lower CoSi2 | upper NiSi": {"work_of_adhesion_J_m2": {"r²SCAN": 2.56, "PBEsol": 2.72, "RPBE": 1.98}, "work_functions_of_the_parted_faces_in_r²SCAN_eV": {"lower half": 5.15, "upper half": 4.88}}}, "other_low_forms": [{"r²SCAN_energy_over_the_given_form_J_m2": 0.004, "r²SCAN_specific_resistance_fOhm_m2": 2.39}], "with_copper_for_comparison": {"Cu(111) | Si-terminated CoSi2(111)": {"specific_resistance_fOhm_m2": {"r²SCAN": 1.72, "PBEsol": 1.65, "LAK": 1.78}, "work_of_adhesion_J_m2": {"r²SCAN": 2.65, "PBEsol": 2.8, "RPBE": 1.95}}, "Cu(111) | NiSi(010)": {"specific_resistance_fOhm_m2": {"r²SCAN": 0.787, "PBEsol": 0.759, "LAK": 0.808}, "work_of_adhesion_J_m2": {"r²SCAN": 2.72, "PBEsol": 2.91, "RPBE": 2.0}}}, "bonds_and_charges_in_r²SCAN": {"lower CoSi2 | upper NiSi": {"about": "The upper NiSi's first layer here also takes in atoms from beneath its outermost ones, and the spacing counts from the mean height of them all.", "their_ranges_of_heights_A": [0.23, 1.24], "pairs_of_the_two_materials": {"Si-Si": {"shortest_A": 2.32, "within_2.66_A": {"per_nm2": 8.0, "mean_A": 2.45}}, "Si-Ni": {"shortest_A": 2.21, "within_2.89_A": {"per_nm2": 11.6, "mean_A": 2.4}}, "Co-Si": {"shortest_A": 2.41, "within_2.89_A": {"per_nm2": 6.3, "mean_A": 2.45}}, "Co-Ni": {"shortest_A": 2.49, "within_3.12_A": {"per_nm2": 8.9, "mean_A": 2.75}}}, "atoms_at_the_interface": {"lower CoSi2": {"Si": {"atoms": 9, "mean_bader_charge_e": 0.49}}, "upper NiSi": {"Ni": {"atoms": 8, "mean_bader_charge_e": -0.48}, "Si": {"atoms": 8, "mean_bader_charge_e": 0.37}}}}, "the leads' deeper relaxed planes": {"lower CoSi2": {"Si": {"atoms": 27, "mean_bader_charge_e": 0.54}, "Co": {"atoms": 9, "mean_bader_charge_e": -1.11}}, "upper NiSi": {"Ni": {"atoms": 24, "mean_bader_charge_e": -0.53}, "Si": {"atoms": 24, "mean_bader_charge_e": 0.54}}}, "net_bader_charge_e_per_nm2": {"lower CoSi2": 0.5, "upper NiSi": -0.5}}, "structure": {"about": "The relaxed slab. Its first 54 atoms and its next 48 are perfect crystal, which the lower and the upper lead continue.", "cell_A": [[11.4586, 0.0, 0.0], [-5.4842, 9.7738, 0.0], [0.0, 0.0, 36.0]], "atoms_A": [["Si", 3.874, 4.313, 11.053], ["Si", 2.046, 7.571, 11.053], ["Si", 5.702, 1.055, 11.053], ["Si", 7.694, 4.313, 11.053], ["Si", 5.866, 7.571, 11.053], ["Si", 9.522, 1.055, 11.053], ["Si", 0.055, 4.313, 11.053], ["Si", -1.773, 7.571, 11.053], ["Si", 1.883, 1.055, 11.053], ["Co", 3.801, 2.13, 10.302], ["Co", 1.973, 5.388, 10.302], ["Co", 0.145, 8.646, 10.302], ["Co", 7.62, 2.13, 10.302], ["Co", 5.792, 5.388, 10.302], ["Co", 3.964, 8.646, 10.302], ["Co", -0.019, 2.13, 10.302], ["Co", -1.847, 5.388, 10.302], ["Co", -3.675, 8.646, 10.302], ["Si", 5.719, 3.205, 9.552], ["Si", 3.891, 6.463, 9.552], ["Si", 2.063, 9.721, 9.552], ["Si", 9.538, 3.205, 9.552], ["Si", 7.71, 6.463, 9.552], ["Si", 5.882, 9.721, 9.552], ["Si", 1.899, 3.205, 9.552], ["Si", 0.071, 6.463, 9.552], ["Si", -1.757, 9.721, 9.552], ["Si", 1.965, 5.383, 8.002], ["Si", 0.137, 8.641, 8.002], ["Si", 3.793, 2.125, 8.002], ["Si", 5.785, 5.383, 8.002], ["Si", 3.957, 8.641, 8.002], ["Si", 7.613, 2.125, 8.002], ["Si", -1.854, 5.383, 8.002], ["Si", -3.683, 8.641, 8.002], ["Si", -0.026, 2.125, 8.002], ["Co", 1.892, 3.2, 7.251], ["Co", 0.064, 6.458, 7.251], ["Co", -1.764, 9.716, 7.251], ["Co", 5.711, 3.2, 7.251], ["Co", 3.883, 6.458, 7.251], ["Co", 2.055, 9.716, 7.251], ["Co", 9.531, 3.2, 7.251], ["Co", 7.703, 6.458, 7.251], ["Co", 5.875, 9.716, 7.251], ["Si", 3.81, 4.275, 6.5], ["Si", 1.982, 7.533, 6.5], ["Si", 5.638, 1.018, 6.5], ["Si", 7.629, 4.275, 6.5], ["Si", 5.801, 7.533, 6.5], ["Si", 9.457, 1.018, 6.5], ["Si", -0.01, 4.275, 6.5], ["Si", -1.838, 7.533, 6.5], ["Si", 1.818, 1.018, 6.5], ["Ni", 4.428, 9.665, 25.64], ["Ni", 7.17, 4.778, 25.64], ["Ni", 2.812, 2.335, 25.64], ["Ni", 0.07, 7.221, 25.64], ["Ni", 1.921, 9.027, 25.64], ["Ni", 4.663, 4.14, 25.64], ["Ni", 0.305, 1.697, 25.64], ["Ni", -2.437, 6.584, 25.64], ["Si", 5.345, 6.293, 25.64], ["Si", 8.088, 1.406, 25.64], ["Si", -1.755, 8.737, 25.64], ["Si", 0.987, 3.85, 25.64], ["Si", 2.263, 6.681, 25.64], ["Si", 5.005, 1.794, 25.64], ["Si", -4.837, 9.124, 25.64], ["Si", -2.095, 4.238, 25.64], ["Ni", 3.694, 6.041, 27.333], ["Ni", 6.436, 1.154, 27.333], ["Ni", -3.406, 8.485, 27.333], ["Ni", -0.664, 3.598, 27.333], ["Ni", 1.187, 5.404, 27.333], ["Ni", 3.929, 0.517, 27.333], ["Ni", 5.545, 7.847, 27.333], ["Ni", 8.287, 2.96, 27.333], ["Si", 3.352, 8.388, 27.333], ["Si", 6.094, 3.501, 27.333], ["Si", 1.736, 1.057, 27.333], ["Si", -1.006, 5.944, 27.333], ["Si", 0.27, 8.775, 27.333], ["Si", 3.012, 3.889, 27.333], ["Si", 10.112, 1.445, 27.333], ["Si", 7.37, 6.332, 27.333], ["Ni", 4.428, 9.665, 29.026], ["Ni", 7.17, 4.778, 29.026], ["Ni", 2.812, 2.335, 29.026], ["Ni", 0.07, 7.221, 29.026], ["Ni", 1.921, 9.027, 29.026], ["Ni", 4.663, 4.14, 29.026], ["Ni", 0.305, 1.697, 29.026], ["Ni", -2.437, 6.584, 29.026], ["Si", 5.345, 6.293, 29.026], ["Si", 8.088, 1.406, 29.026], ["Si", -1.755, 8.737, 29.026], ["Si", 0.987, 3.85, 29.026], ["Si", 2.263, 6.681, 29.026], ["Si", 5.005, 1.794, 29.026], ["Si", -4.837, 9.124, 29.026], ["Si", -2.095, 4.238, 29.026], ["Si", 7.799, 2.235, 16.941], ["Si", 5.929, 5.406, 16.952], ["Si", 3.91, 8.663, 17.14], ["Si", -0.062, 2.221, 17.019], ["Si", -1.725, 5.566, 16.905], ["Si", -3.538, 8.565, 17.085], ["Si", 3.839, 2.136, 16.961], ["Si", 1.883, 5.402, 16.986], ["Si", 0.313, 8.589, 17.055], ["Co", 7.641, -0.001, 16.32], ["Co", 5.824, 3.211, 16.54], ["Co", 3.912, 6.453, 16.779], ["Co", 5.93, 9.749, 16.721], ["Co", -1.836, 3.356, 16.396], ["Co", 7.77, 6.52, 16.288], ["Co", -1.64, 9.718, 16.553], ["Co", 1.907, 3.218, 16.572], ["Co", 0.165, 6.519, 16.207], ["Si", 9.572, 1.072, 15.639], ["Si", 7.729, 4.342, 15.564], ["Si", 5.816, 7.602, 15.72], ["Si", 1.875, 1.013, 15.712], ["Si", 0.068, 4.325, 15.571], ["Si", -1.737, 7.614, 15.53], ["Si", 5.704, 1.041, 15.561], ["Si", 3.887, 4.315, 15.725], ["Si", 2.114, 7.583, 15.586], ["Si", 5.799, 3.242, 14.131], ["Si", 3.956, 6.484, 14.182], ["Si", 2.151, 9.752, 14.056], ["Si", 9.609, 3.246, 14.066], ["Si", 7.785, 6.506, 14.031], ["Si", 5.949, 9.751, 14.201], ["Si", 1.96, 3.222, 14.16], ["Si", 0.142, 6.504, 13.979], ["Si", -1.683, 9.758, 14.126], ["Co", 5.712, 1.067, 13.35], ["Co", 3.885, 4.316, 13.441], ["Co", 2.105, 7.563, 13.339], ["Co", 9.574, 1.053, 13.371], ["Co", 7.693, 4.312, 13.325], ["Co", 5.841, 7.582, 13.437], ["Co", 1.886, 1.039, 13.432], ["Co", 0.092, 4.299, 13.33], ["Co", -1.766, 7.606, 13.303], ["Si", 7.65, 2.125, 12.6], ["Si", 5.785, 5.402, 12.609], ["Si", 3.996, 8.657, 12.593], ["Si", 0.019, 2.117, 12.606], ["Si", -1.828, 5.393, 12.593], ["Si", -3.703, 8.657, 12.602], ["Si", 3.794, 2.14, 12.616], ["Si", 2.013, 5.375, 12.595], ["Si", 0.184, 8.662, 12.592], ["Ni", 4.414, 9.652, 19.096], ["Ni", 5.986, 1.018, 17.881], ["Ni", 2.952, 2.315, 19.021], ["Ni", 0.112, 7.122, 18.81], ["Ni", 1.969, 8.916, 18.855], ["Ni", 6.864, 4.698, 18.93], ["Ni", 0.312, 1.649, 19.122], ["Ni", -2.531, 6.502, 18.834], ["Si", 5.028, 6.227, 18.982], ["Si", 8.115, 1.293, 19.04], ["Si", -1.684, 8.728, 18.764], ["Si", 1.224, 3.699, 18.858], ["Si", 2.469, 6.686, 18.884], ["Si", 5.16, 2.873, 18.827], ["Si", -4.887, 9.182, 18.979], ["Si", 9.154, 3.998, 18.688], ["Ni", 3.663, 6.065, 20.744], ["Ni", 6.389, 1.203, 20.514], ["Ni", -3.373, 8.419, 20.532], ["Ni", -0.668, 3.652, 20.416], ["Ni", 1.214, 5.359, 20.464], ["Ni", 3.994, 0.435, 20.561], ["Ni", 5.559, 7.813, 20.559], ["Ni", 8.293, 2.996, 20.615], ["Si", 3.336, 8.384, 20.634], ["Si", 6.128, 3.537, 20.793], ["Si", 1.838, 0.986, 20.589], ["Si", -1.02, 5.934, 20.438], ["Si", 0.308, 8.752, 20.468], ["Si", 3.136, 3.904, 20.572], ["Si", 10.097, 1.511, 20.635], ["Si", 7.322, 6.268, 20.511], ["Ni", 4.431, 9.671, 22.281], ["Ni", 7.214, 4.797, 22.324], ["Ni", 2.814, 2.33, 22.28], ["Ni", 0.032, 7.221, 22.212], ["Ni", 1.882, 9.026, 22.291], ["Ni", 4.644, 4.158, 22.359], ["Ni", 0.336, 1.69, 22.238], ["Ni", -2.421, 6.565, 22.202], ["Si", 5.393, 6.301, 22.294], ["Si", 8.042, 1.395, 22.245], ["Si", -1.759, 8.72, 22.231], ["Si", 0.981, 3.868, 22.203], ["Si", 2.189, 6.693, 22.292], ["Si", 5.001, 1.766, 22.248], ["Si", -4.818, 9.1, 22.238], ["Si", -2.031, 4.256, 22.216], ["Ni", 3.689, 6.049, 23.946], ["Ni", 6.439, 1.145, 23.962], ["Ni", -3.395, 8.496, 23.947], ["Ni", -0.654, 3.612, 23.936], ["Ni", 1.171, 5.403, 23.953], ["Ni", 3.934, 0.505, 23.938], ["Ni", 5.553, 7.86, 23.972], ["Ni", 8.312, 2.96, 23.942], ["Si", 3.348, 8.384, 23.955], ["Si", 6.113, 3.47, 23.975], ["Si", 1.736, 1.055, 23.95], ["Si", -1.017, 5.958, 23.933], ["Si", 0.251, 8.76, 23.946], ["Si", 2.97, 3.894, 23.963], ["Si", 10.125, 1.459, 23.94], ["Si", 7.392, 6.358, 23.963]]}, "run_times": ["r²SCAN relaxation of a bulk crystal, in our DFT code, 2 runs (3 to 8 atoms): 5 to 35 s each on 8 vCPUs (AMD EPYC).", "r²SCAN relaxation of the bulk crystals on their common plane lattice, in our DFT code (3 atoms): 114 s on 16 vCPUs (AMD EPYC).", "search for the stack's forms with the learned potentials PET-MAD-XS and PET-MAD, 2 runs (220 atoms): 1,646 to 1,820 s each on 16 vCPUs (Intel Xeon).", "r²SCAN relaxation of the stack, in our DFT code, 7 runs (217 to 222 atoms): 233 to 1,332 s each on 32 vCPUs (AMD EPYC, Intel Xeon).", "r²SCAN single point of a strained bulk crystal, in our DFT code, 2 runs (3 to 8 atoms): 127 to 154 s each on 16 vCPUs (Intel Xeon).", "r²SCAN single point, in our DFT code, 4 runs (108 to 220 atoms): 37 to 84 s each on one H100.", "r²SCAN relaxation of one of the parted halves, in our DFT code, 2 runs (108 to 112 atoms): 12 to 19 s each on one H100.", "PBEsol relaxation of a bulk crystal, in our DFT code (3 atoms): 8 s on 8 vCPUs (AMD EPYC).", "PBEsol relaxation of a bulk crystal, in our DFT code (8 atoms): 32 s on 16 vCPUs (AMD EPYC).", "PBEsol single point, in our DFT code, 3 runs (108 to 220 atoms): 27 to 59 s each on one H100.", "RPBE relaxation of a bulk crystal, in our DFT code (3 atoms): 11 s on 8 vCPUs (AMD EPYC).", "RPBE relaxation of a bulk crystal, in our DFT code (8 atoms): 27 s on 16 vCPUs (AMD EPYC).", "RPBE single point, in our DFT code, 3 runs (108 to 220 atoms): 22 to 44 s each on one H100.", "r²SCAN transmission in our DFT code, 2 runs (397 atoms): 189 to 232 s each on one H100.", "PBEsol transmission in our DFT code (397 atoms): 135 s on one H100.", "LAK transmission in our DFT code (397 atoms): 349 s on one H100."]}